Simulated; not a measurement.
{"formula": "BaNiZn2", "space_group": "Cmcm", "property": "optical response and colour of a metal", "method": {"name": "r²SCAN", "program": "dft", "known_error": "In our tests on 21 metals, its reflectance near 633 nm missed the measured one by 4 percentage points in the median, but by 19 to 28 in copper, TiN and AuAl₂, and in an earlier test by 38 in VN."}, "notes": ["The spectrum is that of independent particles, without local fields or spin–orbit coupling. The free electrons' damping isn't calculated, but taken as 0.1 eV. The transitions between bands are smeared by 0.1 eV, and their lifetimes, which would smooth peaks and dips, are left out.", "A reflectance is a flat surface's at normal incidence, and the colour is that of its mirror reflection in daylight. They and ε are means over polarisations. The film is free-standing and has that mean ε, and the sunlight is AM1.5G. The sphere is far smaller than the wavelength, and a value for a range is a mean over photon energy.", "The lowest plasmon is taken as the first energy at which ε₁ rises through zero with an ε₂ under 2, or under 5 if that zero is sharp. The strongest peak of energy loss can lie far higher. Over 8 eV ε₁ often grazes zero, so the plasmon can be many eV wide, and another zero could have counted. Its energy hasn't been tested against measurement."], "structure": {"cell": {"a": 4.086, "b": 11.47, "c": 7.347}, "sites": [["Ba", "4c", 0, 0.041, 0.25], ["Ni", "4c", 0, 0.778, 0.25], ["Zn", "8f", 0, 0.3059, 0.0655]], "relaxed_in": "r²SCAN", "starting_structure": "a calculated one from the Alexandria database"}, "values": {"unscreened_plasma_energy_of_free_electrons_eV": 4.14, "least_unscreened_plasma_energy_over_polarisations_eV": 2.79, "polarisation_of_plasmon_and_onset": "along a", "lowest_plasmon_eV": 9.69, "interband_onset_eV": null, "reflectance_percent": {"450 nm": 50, "550 nm": 56, "633 nm": 59, "650 nm": 60}, "permittivity_at_633_nm": {"ε1": -6.6, "ε2": 13}, "interband_ε2": {"0.5 eV": 63, "0.75 eV": 39, "1 eV": 32, "1.25 eV": 23, "1.5 eV": 17, "2 eV": 12, "3 eV": 8.1, "5 eV": 4.5}, "plasmonic_quality_−ε1/ε2_at_633_nm": 0.51, "colour_CIELAB": {"L*": 79, "a*": 1, "b*": 5, "C*": 5}, "sunlight_absorbed_by_an_opaque_piece_percent": 39, "daylight_through_a_10_nm_film_percent": 36, "width_of_hyperbolic_range_eV": 0.0, "absorption_of_a_small_sphere_in_water_um2_per_um3": {"400 to 700 nm": 24, "700 to 1350 nm": 6.2}, "mean_interband_ε2_from_800_to_2500_nm": 32}, "ground_state": {"method": "r²SCAN", "program": "dft", "energy_above_hull_meV_per_atom": 9, "magnetic_order": "none"}, "notes_on_the_results": {"notes": ["The free electrons' plasma energy is 4.14 eV (5.0 along a, 2.8 along b and 4.3 along c). The plasmon is given for light polarised along a, where the crystal conducts best. With the transitions between bands, the lowest plasmon lies at 9.69 eV, where that polarisation's ε₁ rises through zero and ε₂, with the free electrons' part, is 1.1.", "For light polarised along a, the ε₂ of the transitions between bands is already over 1 at 0.3 eV, the lowest energy that is looked at, so no onset is given. A clear window, in which it stays under 1 just above the plasmon, is looked for only where the plasmon lies under 5 eV.", "At 633 nm, by axis, ε is −12 + 13i along a, 0.32 + 13i along b and −7.7 + 13i along c. Depending on the polarisation, it reflects 70% along a, 46% along b and 61% along c, a contrast of 24 points.", "The absorption of a small sphere of it in water has no strong, clear peak between 0.5 and 5 eV, but rises to 100 μm² per μm³ by 5 eV. The sphere's plasmon needs ε₁ near −3.5 and a small ε₂.", "From 1.69 eV to 2.65 eV, ε₁ is negative for one polarisation and positive for another, and that is the widest of several such stretches. But to count as hyperbolic it has to be larger in size than ε₂ in both, and no such range is 0.05 eV wide. Within that stretch it comes nearest at 2.48 eV, where ε is −7.4 + 8.8i along a, 0.76 + 11i along b and −3.2 + 8.9i along c."]}, "run_times": {"this_property": ["r²SCAN single point with independent-particle optics (8 atoms, 384 k-points, 70 empty bands): 28 min on 4 vCPUs (AMD EPYC)."]}}